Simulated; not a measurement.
{"formula": "Ti5Ru4In", "space_group": "P4/mmm", "property": "optical response and colour of a metal", "method": {"name": "r²SCAN", "program": "dft", "known_error": "In our tests on 21 metals, its reflectance near 633 nm missed the measured one by 4 percentage points in the median, but by 19 to 28 in copper, TiN and AuAl₂, and in an earlier test by 38 in VN."}, "notes": ["The spectrum is that of independent particles, without local fields or spin–orbit coupling. The free electrons' damping isn't calculated, but taken as 0.1 eV. The transitions between bands are smeared by 0.1 eV, and their lifetimes, which would smooth peaks and dips, are left out.", "A reflectance is a flat surface's at normal incidence, and the colour is that of its mirror reflection in daylight. They and ε are means over polarisations. The film is free-standing and has that mean ε, and the sunlight is AM1.5G. The sphere is far smaller than the wavelength, and a value for a range is a mean over photon energy.", "The lowest plasmon is taken as the first energy at which ε₁ rises through zero with an ε₂ under 2, or under 5 if that zero is sharp. The strongest peak of energy loss can lie far higher. Over 8 eV ε₁ often grazes zero, so the plasmon can be many eV wide, and another zero could have counted. Its energy hasn't been tested against measurement."], "structure": {"cell": {"a": 3.073, "c": 16.217}, "sites": [["Ti", "1a", 0, 0, 0], ["Ti", "2g", 0, 0, 0.1886], ["Ti", "2g", 0, 0, 0.3754], ["Ru", "2h", 0.5, 0.5, 0.094], ["Ru", "2h", 0.5, 0.5, 0.283], ["In", "1d", 0.5, 0.5, 0.5]], "relaxed_in": "r²SCAN", "starting_structure": "a calculated one from the Alexandria database"}, "values": {"unscreened_plasma_energy_of_free_electrons_eV": 2.19, "least_unscreened_plasma_energy_over_polarisations_eV": 1.08, "polarisation_of_plasmon_and_onset": "across c", "lowest_plasmon_eV": 11.27, "interband_onset_eV": null, "reflectance_percent": {"450 nm": 61, "550 nm": 59, "633 nm": 57, "650 nm": 57}, "permittivity_at_633_nm": {"ε1": 18, "ε2": 34}, "interband_ε2": {"0.5 eV": 87, "0.75 eV": 51, "1 eV": 30, "1.25 eV": 26, "1.5 eV": 28, "2 eV": 35, "3 eV": 25, "5 eV": 13}, "colour_CIELAB": {"L*": 81, "a*": 1, "b*": -1, "C*": 1}, "sunlight_absorbed_by_an_opaque_piece_percent": 42, "daylight_through_a_10_nm_film_percent": 12, "width_of_hyperbolic_range_eV": 0.0, "absorption_of_a_small_sphere_in_water_um2_per_um3": {"400 to 700 nm": 7.8, "700 to 1350 nm": 3.3}, "mean_interband_ε2_from_800_to_2500_nm": 40}, "ground_state": {"method": "r²SCAN", "program": "dft", "energy_above_hull_meV_per_atom": 43, "magnetic_order": "none"}, "notes_on_the_results": {"notes": ["The free electrons' plasma energy is 2.19 eV (2.6 across c and 1.1 along c). The plasmon is given for light polarised across c, where the crystal conducts best. That polarisation's ε₁ first rises through zero at 0.21 eV, but with an ε₂ of 127 that is too damped to count as a plasmon. The lowest zero that is sharp, or has little loss, is the plasmon at 11.27 eV.", "Up to 8 eV, the mean ε₂ of the transitions between bands has a local peak of 36 at 2.1 eV. For light polarised across c, the ε₂ of the transitions between bands is already over 1 at 0.3 eV, the lowest energy that is looked at, so no onset is given. A clear window, in which it stays under 1 just above the plasmon, is looked for only where the plasmon lies under 5 eV.", "At 633 nm, depending on the polarisation, it reflects 58% across c and 56% along c, a contrast of 2 points.", "The absorption of a small sphere of it in water has no strong, clear peak between 0.5 and 5 eV, but rises to 36 μm² per μm³ by 5 eV. The sphere's plasmon needs ε₁ near −3.5 and a small ε₂.", "From 2.75 eV to 3.14 eV, ε₁ is negative for one polarisation and positive for another, and that is the widest of several such stretches. But to count as hyperbolic it has to be larger in size than ε₂ in both, and no such range is 0.05 eV wide. Within that stretch it comes nearest at 2.84 eV, where ε is −3.3 + 29i across c and 3.3 + 28i along c."]}, "run_times": {"this_property": ["r²SCAN single point with independent-particle optics (10 atoms, 392 k-points, 162 bands, k·p interpolation between the k-points): 3.6 min on 4 vCPUs (Intel Xeon)."]}}